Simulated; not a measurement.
{"material": "amorphous Si₆₇N₃₃ at 2.723 g/cm³", "family": "covalent amorphous films", "design": {"base": "Si", "second": "N", "second_percent": 33, "third": null, "third_percent": 0, "fourth": null, "fourth_percent": 0, "packing": 103}, "nominal_atomic_percent": {"N": 33.0, "Si": 67.0}, "method": "One cell of this glass, which learned potentials quenched from the melt and DFT then relaxed. One cell's values scatter about the glass's. Springs hindered gas molecules from forming while it was hot, and where there is Si they also hinder any O from bonding to C or H. The density is an input. So fast a quench leaves far more dangling bonds than a real film has, and the composition may really crystallise or unmix. VASP then calculated the cells in r²SCAN+rVV10 at one k-point, without spin. A cell counts as relaxed if no force is over 0.15 eV/Å. A learned potential proposes how the ions follow a strain or a field, and directions in which it slides are pinned. That can leave one cell's modulus a fifth too high. The moduli are Voigt's averages, an upper bound. Neighbours are counted within 0.4 Å of the sum of their covalent radii but not across four-membered rings, and their means are over the atoms other than hydrogen. The mean bond length averages each kind of bond's median, and leaves out bonds to hydrogen. The formation energy is from the elements' crystals and molecules, whose runs had their own cutoff and k-meshes, with no correction. The electrons' responses are plain r²SCAN's. The spectrum is of independent electrons on a finer mesh, with the empty bands raised by HSE06's shift. The index is at 633 nm, from ε∞ in a finite field, with that spectrum's dispersion. A defect's absorption can pull a cell's index below √ε∞.", "check_against_measurements": {"summary": "Against measurements on deposited films, at their measured densities, this method's mean error, and its root-mean-square error in a change, were: Young's modulus 15% high and 31% (9 cases, and 4 with no value); index 31% high and 76% (10 cases, and 7 with no value); dielectric constant κ 4% low and 23% (13 cases, and 1 with no value). Over amorphous materials of all sorts, they were 1% high and 2% for 50 bond lengths, and 1% high and 13% for 53 coordination numbers. The index did no better than predicting no change. No formation energy or thermal conductivity was compared.", "properties": {"Young's modulus": {"bar": "missed, with an error in a change of 31%, against a bar of 22% and 143% for predicting no change", "least_change_taken_as_resolved": "37%"}, "dielectric constant κ": {"bar": "missed, with an error in a change of 23%, against a bar of 15% and 40% for predicting no change", "least_change_taken_as_resolved": "27%"}, "mean bond length": {"bar": "missed, with an error in a change of 2.7% among films, against a bar of 2% and 22% for predicting no change", "least_change_taken_as_resolved": "4%"}, "mean coordination number": {"bar": "missed, with an error in a change of 13% (15% among films), against a bar of 10% and 69% for predicting no change", "least_change_taken_as_resolved": "17%"}}, "failed": {"refractive index": "an error in a change of 76%, against a bar of 3.5% and 18% for predicting no change"}}, "atoms_in_the_cell": {"N": 34, "Si": 69}, "density_g_per_cm3": 2.723, "youngs_modulus_gpa": 174.534, "mean_coordination": 3.67, "mean_bond_length_angstrom": 2.032, "formation_energy_ev_per_atom": -0.45, "pressure_gpa": 0.462, "bulk_modulus_gpa": 121.29, "shear_modulus_gpa": 69.25, "hse06_gap_between_levels_at_gamma_ev": 0.36, "failures": ["It gave no response to a field. Its ε∞ was very uneven or far too large, as a level in the gap can make it, and is left out."], "structure_from_the_learned_potential": {"cubic_cell_side_angstrom": 11.376, "positions_angstrom": {"N": [[10.412, 9.271, 3.839], [8.067, 10.881, 4.068], [2.862, 3.423, 1.217], [9.633, 4.207, 2.604], [1.846, 9.633, 3.77], [0.742, 7.666, 2.252], [6.498, 0.634, 2.142], [2.367, 6.06, 0.85], [5.007, 2.032, 0.385], [9.177, 1.315, 2.155], [5.601, 5.757, 7.069], [1.156, 4.788, 3.074], [5.705, 6.632, 4.42], [0.995, 3.109, 10.631], [9.337, 7.287, 2.001], [10.544, 6.514, 4.35], [8.455, 10.07, 1.297], [5.928, 1.157, 5.237], [11.17, 0.559, 4.05], [7.237, 3.32, 1.747], [8.176, 8.029, 4.837], [3.805, 7.91, 2.713], [2.45, 9.505, 0.93], [11.042, 5.289, 0.808], [9.281, 10.051, 6.426], [2.378, 0.86, 0.416], [0.291, 2.447, 1.782], [5.428, 3.902, 4.981], [8.198, 2.483, 4.39], [4.07, 2.593, 7.072], [6.637, 8.3, 2.494], [0.21, 10.977, 1.828], [7.931, 5.232, 5.283], [4.038, 5.046, 2.918]], "Si": [[9.056, 6.557, 5.313], [2.59, 4.862, 2.066], [10.624, 7.724, 3.119], [4.041, 3.346, 11.248], [8.651, 10.674, 11.025], [8.556, 2.851, 2.747], [10.345, 9.058, 7.388], [3.993, 6.427, 7.351], [4.544, 0.275, 4.593], [3.428, 6.301, 10.884], [1.415, 10.779, 0.611], [0.439, 10.887, 9.866], [5.64, 9.808, 7.86], [2.528, 8.953, 5.256], [0.326, 5.732, 8.705], [4.108, 0.531, 0.298], [5.488, 5.059, 10.672], [2.645, 5.374, 8.883], [6.19, 5.372, 5.449], [0.315, 10.386, 3.482], [9.294, 5.613, 1.513], [4.599, 3.477, 3.497], [7.226, 0.977, 8.659], [7.305, 3.021, 7.569], [1.997, 9.208, 9.114], [8.923, 3.807, 10.253], [8.982, 1.465, 10.065], [4.986, 11.041, 2.263], [7.658, 0.935, 5.038], [2.705, 3.399, 6.304], [3.336, 1.451, 8.173], [7.471, 4.559, 0.534], [0.59, 5.48, 4.63], [0.595, 3.262, 7.68], [8.6, 3.632, 5.654], [6.415, 5.002, 8.432], [4.17, 8.354, 8.815], [11.138, 4.343, 10.534], [8.832, 0.283, 6.993], [0.793, 6.748, 0.78], [4.124, 6.551, 3.752], [11.27, 4.069, 2.175], [5.069, 8.754, 1.81], [1.362, 0.622, 7.036], [2.406, 3.148, 9.537], [9.878, 6.728, 7.496], [2.557, 6.608, 5.457], [0.449, 7.704, 10.064], [6.546, 8.109, 4.23], [5.065, 7.914, 10.952], [8.061, 11.36, 2.391], [5.896, 2.246, 1.85], [2.889, 2.013, 4.315], [8.371, 5.977, 9.188], [5.554, 2.599, 6.151], [7.631, 9.474, 9.309], [5.013, 0.189, 9.283], [4.906, 9.541, 5.53], [7.4, 7.604, 10.659], [1.626, 2.37, 0.69], [2.242, 8.663, 2.354], [8.996, 9.602, 4.793], [10.967, 3.626, 5.655], [10.851, 1.051, 2.38], [0.711, 1.635, 5.013], [10.74, 1.193, 8.374], [1.211, 9.655, 7.002], [8.031, 8.355, 1.451], [10.11, 9.283, 9.701]]}}, "structure_relaxed_by_dft": {"cubic_cell_side_angstrom": 11.376, "positions_angstrom": {"N": [[10.407, 9.254, 3.841], [8.077, 10.865, 4.062], [2.892, 3.426, 1.198], [9.642, 4.201, 2.608], [1.833, 9.63, 3.769], [0.75, 7.659, 2.251], [6.499, 0.636, 2.169], [2.414, 6.075, 0.84], [5.034, 2.007, 0.404], [9.172, 1.316, 2.14], [5.564, 5.731, 7.082], [1.173, 4.794, 3.041], [5.698, 6.619, 4.441], [1.007, 3.107, 10.632], [9.343, 7.277, 1.991], [10.546, 6.486, 4.339], [8.441, 10.067, 1.274], [5.926, 1.134, 5.238], [11.142, 0.546, 4.017], [7.234, 3.325, 1.77], [8.179, 8.01, 4.839], [3.814, 7.903, 2.71], [2.458, 9.503, 0.936], [11.057, 5.292, 0.804], [9.251, 10.024, 6.444], [2.415, 0.858, 0.468], [0.299, 2.435, 1.766], [5.446, 3.874, 4.996], [8.209, 2.459, 4.399], [4.085, 2.592, 7.087], [6.639, 8.27, 2.482], [0.204, 10.956, 1.804], [7.928, 5.214, 5.287], [4.065, 5.037, 2.916]], "Si": [[9.069, 6.538, 5.324], [2.622, 4.859, 2.046], [10.629, 7.709, 3.117], [4.079, 3.318, 11.234], [8.684, 10.64, 10.996], [8.563, 2.844, 2.755], [10.276, 9.026, 7.462], [3.958, 6.427, 7.362], [4.525, 0.303, 4.537], [3.548, 6.353, 10.914], [1.425, 10.783, 0.592], [0.526, 10.907, 9.846], [5.47, 9.883, 7.71], [2.459, 8.927, 5.27], [0.345, 5.759, 8.746], [4.13, 0.521, 0.303], [5.487, 5.0, 10.659], [2.651, 5.414, 8.951], [6.185, 5.354, 5.462], [0.298, 10.374, 3.463], [9.311, 5.597, 1.511], [4.589, 3.468, 3.521], [7.314, 0.978, 8.753], [7.338, 3.012, 7.578], [1.986, 9.204, 9.1], [8.923, 3.856, 10.255], [9.075, 1.501, 10.153], [4.998, 11.028, 2.258], [7.657, 0.91, 5.039], [2.742, 3.451, 6.268], [3.32, 1.456, 8.164], [7.471, 4.554, 0.546], [0.599, 5.448, 4.608], [0.68, 3.173, 7.611], [8.614, 3.621, 5.655], [6.409, 4.989, 8.43], [4.13, 8.404, 8.761], [11.151, 4.348, 10.522], [8.844, 0.26, 7.014], [0.833, 6.746, 0.78], [4.117, 6.539, 3.761], [11.28, 4.054, 2.169], [5.075, 8.765, 1.811], [1.368, 0.624, 6.974], [2.427, 3.176, 9.544], [9.894, 6.698, 7.509], [2.525, 6.586, 5.457], [0.477, 7.711, 10.082], [6.55, 8.088, 4.22], [5.081, 8.11, 10.905], [8.061, 11.355, 2.384], [5.9, 2.248, 1.875], [2.865, 2.028, 4.325], [8.341, 6.022, 9.164], [5.562, 2.577, 6.167], [7.052, 9.727, 9.469], [5.081, 0.219, 9.306], [4.846, 9.545, 5.418], [7.378, 7.653, 10.635], [1.65, 2.373, 0.686], [2.244, 8.657, 2.358], [8.996, 9.582, 4.795], [10.977, 3.597, 5.623], [10.849, 1.038, 2.348], [0.69, 1.605, 4.984], [10.755, 1.174, 8.422], [1.134, 9.652, 7.011], [8.034, 8.339, 1.429], [10.195, 9.327, 9.791]]}}, "run_times": ["melt and quenches on learned NEPs in LAMMPS, and an anneal on PET-MAD-S 1.6, 6 runs (97 to 103 atoms): 3,458 to 4,536 s each on 4 vCPUs (AMD EPYC).", "r²SCAN+rVV10 relaxation in VASP, 6 runs (97 to 103 atoms): 378 to 1,241 s each on 16 vCPUs (AMD EPYC).", "r²SCAN response to a field in VASP, 3 runs (97 to 103 atoms): 1,453 to 2,128 s each on 16 vCPUs (AMD EPYC).", "r²SCAN+rVV10 force constants in VASP, 3 runs (97 to 103 atoms): 465 to 525 s each on 16 vCPUs (AMD EPYC).", "r²SCAN+rVV10 elastic constants in VASP, 6 runs (97 to 103 atoms): 681 to 1,042 s each on 16 vCPUs (AMD EPYC, Intel Xeon).", "HSE06 levels in VASP, 4 runs (97 to 103 atoms): 105 to 148 s each on 16 vCPUs (AMD EPYC).", "r²SCAN optical spectrum in VASP, 4 runs (97 to 103 atoms): 342 to 521 s each on 16 vCPUs (AMD EPYC, Intel Xeon).", "r²SCAN response to a field in VASP (again, by damped steps, as the Born charges had missed their sum rule) (103 atoms): 6,557 s on 16 vCPUs (AMD EPYC).", "r²SCAN response to a field in VASP, with no result: 5,008 s on 16 vCPUs (AMD EPYC)."]}